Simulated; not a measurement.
{"formula": "YSc3Ga2", "space_group": "Pmc2_1", "property": "relaxed structure and formation energy", "method": {"name": "r²SCAN", "program": "dft", "known_error": "On alloys and other crystals with few anions or none in our tests, it missed measured formation enthalpies by 0.05 eV per atom and volumes by 1.5% on average. Its competing phases and elements may have used any of our builds. Put on one zero, their energies agreed within 0.13 meV per atom in nine of ten, but about one magnetic run in fifty ended in another state."}, "notes": ["The hull is built from a list of measured and predicted phases of these elements, in the same method. Most of those were relaxed by a learned potential and then loosely by DFT, which in a few left the potential's cell as it was.", "In our tests the cohesive energies of 22 transition metals missed by 0.4 eV per atom on average, and a compound carries its elements' errors in proportion.", "The states at the Fermi level are averaged over about 0.1 eV.", "A label such as Sc1 counts that element's sites, in the structure's order.", "The formation energy is relative to hcp Y (ferromagnetic in r²SCAN, unlike the real metal; the moments lower that metal by about 40 meV per Y atom), hcp Sc (ferromagnetic in r²SCAN, unlike the real metal; the moments lower that metal by about 40 meV per Sc atom) and α-Ga.", "Our list of phases has no other structure of this formula, so none was compared.", "r²SCAN can give a metal moments that are too large, or that the real one lacks, and can choose the wrong order."], "caution": "Some of these results are doubtful; see the notes after them.", "values": {"formation_energy_eV_per_atom": -0.53, "energy_above_hull_meV_per_atom": 30, "cohesive_energy_eV_per_atom": 4.18, "band_gap_eV": 0.0, "states_at_fermi_level_per_eV_per_atom": 0.61, "unenhanced_sommerfeld_coefficient_mJ_per_K2_per_mol_of_atoms": 1.43, "density_g_per_cm3": 4.42, "volume_Å3_per_atom": 22.73, "magnetic_order": "ferromagnetic", "kind_of_order_is_decided_in_this_method": true, "net_moment_μB_per_formula_unit": 2.2, "dimensions_of_bonding": 3, "is_polar": true, "nearest_neighbours_Å": {"Sc–Ga": 2.74, "Y–Ga": 3.05}, "neighbours": {"Y": "5 Ga (2 at 3.05, 1 at 3.13 and 2 at 3.16 Å) and 8 Sc at 3.37 to 3.63 Å", "Sc1": "4 Ga (1 at 2.74, 2 at 2.81 and 1 at 2.88 Å), 6 Sc (2 at 3.15, 2 at 3.33 and 2 at 3.36 Å) and 2 Y at 3.59 and 3.62 Å [distorted cuboctahedron]", "Sc2": "4 Ga (2 at 2.78 and 2 at 2.89 Å), 4 Sc (2 at 3.15, 1 at 3.48 and 1 at 3.55 Å) and 4 Y (2 at 3.37 and 2 at 3.43 Å) [distorted cuboctahedron]", "Sc3": "5 Ga (2 at 3.04, 2 at 3.11 and 1 at 3.12 Å), 6 Sc at 3.33 to 3.55 Å and 2 Y at 3.63 Å", "Ga1": "8 Sc at 2.74 to 3.11 Å and 1 Y at 3.13 Å", "Ga2": "5 Sc (2 at 2.81, 2 at 2.89 and 1 at 3.12 Å) and 4 Y (2 at 3.05 and 2 at 3.16 Å)"}, "lowest_mixture_of_other_formulas": [{"formula": "Sc2Ga", "space_group": "P6_3/mmc", "share_of_atoms": 0.5, "formation_energy_eV_per_atom": -0.543, "structure_is_by_analogy": true}, {"formula": "YScGa", "space_group": "Pnma", "share_of_atoms": 0.5, "formation_energy_eV_per_atom": -0.575, "structure_is_by_analogy": true}], "energy_above_that_mixture_meV_per_atom": 30}, "structure": {"cell": {"a": 4.175, "b": 8.719, "c": 7.494}, "sites": [["Y", "2a", 0, 0.0844, 0], ["Sc", "2a", 0, 0.3205, 0.3928], ["Sc", "2b", 0.5, 0.1918, 0.6697], ["Sc", "2b", 0.5, 0.4201, 0.0616], ["Ga", "2a", 0, 0.384, 0.7695], ["Ga", "2b", 0.5, 0.1219, 0.2927]], "relaxed_in": "r²SCAN", "before_relaxation": {"source": "a calculated one from the Alexandria database", "space_group": "Pmc2_1", "cell": {"a": 4.586, "b": 9.021, "c": 6.442}, "sites": [["Y", "2a", 0, 0.0525, 0], ["Sc", "2a", 0, 0.3166, 0.3871], ["Sc", "2b", 0.5, 0.2016, 0.7085], ["Sc", "2b", 0.5, 0.4468, 0.0952], ["Ga", "2a", 0, 0.3749, 0.8288], ["Ga", "2b", 0.5, 0.133, 0.2713]]}}, "notes_on_the_results": {"notes": ["DFT reaches this structure both by itself and after a learned potential has taken the relaxation's first steps. No distortion of lower symmetry was looked for, except any that an order of spins or orbitals brings, so the crystal may be unstable against one.", "The crystal's relaxation moved far from the starting structure."]}, "run_times": {"relaxation_and_ground_state": ["The learned potential PET-MAD, first guess at the structure, which DFT may not use (12 atoms): 11 s on 4 vCPUs (AMD EPYC).", "r²SCAN single point, 3 runs (12 atoms): from 24 s (168 k-points, light settings) to 36 s (36 k-points, spin-polarised) on 4 vCPUs (AMD EPYC), summing to 85 s.", "r²SCAN single point, 50 runs (spin-polarised): from 14 s (12 atoms, 168 k-points, light settings) to 2.1 min (24 atoms, 96 k-points, light settings) on 16 vCPUs (AMD EPYC), summing to 32 min.", "r²SCAN relaxation, 5 runs (spin-polarised): from 13 s (12 atoms, 60 k-points, 2 steps) to 93 s (24 atoms, 160 k-points, 5 steps) on 16 vCPUs (AMD EPYC), summing to 3.6 min.", "r²SCAN single point with band energies (12 atoms, 320 k-points, bands at 170 k-points, spin-polarised): 51 s on 16 vCPUs (AMD EPYC).", "Together these used 9.9 vCPU-hours."]}}